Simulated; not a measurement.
{"formula": "HfGeO4", "space_group": "I4_1/a", "property": "the elastic constants, and the bulk, shear and Young's moduli, in HSE06", "method": {"name": "small strains in HSE06, starting from the crystal as relaxed in HSE06", "program": "dft", "run_in": "HSE06", "as_run": ["The DFT code strained the relaxed crystal in HSE06. Its stresses are corrected for a coarse k-mesh by runs of r²SCAN."], "in_general": "The crystal is relaxed in HSE06, with D3 dispersion if its ground state is in HSE06+D3 or has layers, chains or molecules, and strained slightly along each independent direction, in its magnetic order. Each cell's atoms are relaxed on a coarse k-mesh, and r²SCAN's change of stress on a fine one corrects for that, except in magnetic, correlated or nearly gapless insulators. The moduli are Hill's means at 0 K. The DFT code relaxes the crystal and each strained cell's atoms, and gives the stresses. Our own scripts combine them and fit the constants."}, "notes": ["The DFT code strained the relaxed crystal in HSE06. Its stresses are corrected for a coarse k-mesh by runs of r²SCAN."], "structure": {"origin_choice": 2, "cell": {"a": 4.852, "c": 10.508}, "sites": [["Hf", "4a", 0, 0.25, 0.125], ["Ge", "4b", 0, 0.25, 0.625], ["O", "16f", 0.1719, 0.0179, 0.2932]], "relaxed_in": "HSE06", "starting_structure": "a measured one from the Crystallography Open Database"}, "values": {"bulk_modulus_in_HSE06_in_GPa": 238, "shear_modulus_in_HSE06_in_GPa": 105, "Young's_modulus_in_HSE06_in_GPa": 274}, "notes_on_the_results": {"notes": ["Elastic constants in GPa (atoms relaxed under strains of about 1%, x along a and y in the plane of a and b): C₁₁ = 445, C₁₂ = 183, C₁₃ = 143, C₃₃ = 340, C₄₄ = 84.3, C₆₆ = 116, C₁₆ = 24.1.", "A polycrystal, by Hill's mean: bulk modulus 238 GPa, shear modulus 105 GPa, Young's modulus 274 GPa, Poisson's ratio 0.31.", "Held at the hybrid's lattice and not its own, and with its atoms relaxed, r²SCAN gives a bulk modulus of 240 GPa and a shear modulus of 105 GPa."]}, "run_times": {"this_calculation": ["r²SCAN relaxation in a fixed cell for the elastic constants (12 atoms, 144 k-points, 3 steps): 10 s on 4 vCPUs (AMD EPYC).", "r²SCAN relaxation in a fixed cell for the elastic constants, 4 runs (12 atoms, 144 k-points): from 7 s (4 steps) to 20 s (5 steps) on 16 vCPUs, summing to 51 s.", "HSE06 relaxation in a fixed cell for the elastic constants, 4 runs (12 atoms, 32 k-points): from 13 s (2 steps) to 36 s (4 steps) on 16 vCPUs (Intel Xeon), summing to 98 s.", "r²SCAN single point for the elastic constants, 8 runs (12 atoms): from 6 s (32 k-points) to 11 s (144 k-points) on 4 vCPUs (AMD EPYC), summing to 63 s.", "Together these used 45 vCPU-minutes."]}}